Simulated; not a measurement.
{"material": "amorphous B₀.₇Hf₀.₃O₁N₀.₄₃ on GaN", "family": "amorphous insulators on GaN and silicon carbide", "design": {"channel": "GaN", "host": "B", "guest": "Hf", "share": 0.3, "nitrogen": 0.3}, "what": "one periodic stack of amorphous B₀.₇Hf₀.₃O₁N₀.₄₃ and GaN(0001), with two interfaces", "formula": "Ga120Hf16B37H18N145O59", "method": "Quenched from the melt with the learned potential PET-MAD, and partly relaxed in r²SCAN with the channel's inner planes held. The barriers use this stack's line-up, HSE06 edges for the channel, and dielectric-dependent PBE0 edges for the vibrating glass. The channel is two mirrored halves, whose backs are capped with hydrogen and face each other across a gap.", "check_against_measurements": {"summary": "Barriers for holes were compared with 18 photoemission values from three groups, mostly of simple oxides on GaN. A change of insulator within one group's values was 0.63 eV off, against 1.03 eV for predicting no change, but among the metal oxides alone it was hardly better than predicting no change. Barriers for electrons failed the same check (1.6 eV off, no better than no change), and oxynitrides, the interface's own dipole and the other properties are unchecked.", "properties": {"barrier for holes": {"bar": "missed, with an error in a change of 0.63 eV, where 0.5 was allowed and predicting no change gives 1.03", "least_change_taken_as_resolved": "0.65 eV"}}, "failed": {"barrier for electrons": "an error in a change of 1.63 eV, against a bar of 0.50 and 1.60 for predicting no change"}}, "known_limit": "Against 12 measured cases on GaN and SiC, ten of this method's conduction edges were within about 0.8 eV, as often high as low. MgO's was about 3 eV too low, and that of an oxide of Al and Ti 1.5 eV too high. So a change in the barrier for electrons between insulators was no better than predicting none.", "caveats": ["By our own rule, a cell is partly crystallised if its cations' strongest Bragg peak is over half a perfect crystal's. Glassy ones have 0.15 to 0.4 of it, and some lie between.", "The hybrid's gaps of these glasses can miss those of real films by about 2 eV either way. Silica's is 9.9 eV against a measured 8.9 (Afanas'ev and Stesmans, 2000), and MgO's barriers on GaN are 2.3 eV for holes and 0.1 for electrons, against a measured 1.2 and 2.8 (Supardan and colleagues, 2019)."], "quench_ps": 13.8, "partly_crystallised": false, "strongest_bragg_peak_of_the_cations": 0.171, "barriers_ev": {"electrons": 2.77, "holes": 0.501}, "r2scan_gap_at_one_k_point_ev": 1.923, "largest_force_left_ev_angstrom": 0.048, "structure_from_learned_potential": {"lattice_angstrom": [[9.567, 5.524, 0.0], [-9.567, 5.524, 0.0], [0.0, 0.0, 47.943]], "sites_fractional": [["Ga", 0.9923, 0.4997, 0.5875], ["Ga", 0.1675, 0.8345, 0.5864], ["Ga", 0.002, 0.001, 0.5775], ["Ga", 0.1675, 0.3342, 0.5851], ["Ga", 0.3289, 0.6657, 0.5837], ["Ga", 0.3403, 0.1665, 0.5861], ["Ga", 0.4975, 0.5036, 0.5831], ["Ga", 0.666, 0.8315, 0.5811], ["Ga", 0.4936, 0.9934, 0.5881], ["Ga", 0.6645, 0.3325, 0.5826], ["Ga", 0.8285, 0.6715, 0.5865], ["Ga", 0.8297, 0.1663, 0.5851], ["N", 0.1582, 0.6636, 0.5726], ["N", 0.3343, 0.9983, 0.5716], ["N", 0.1713, 0.1672, 0.5722], ["N", 0.3289, 0.5001, 0.5707], ["N", 0.4992, 0.8331, 0.5714], ["N", 0.4987, 0.3366, 0.571], ["N", 0.666, 0.6665, 0.57], ["N", 0.8351, 0.0028, 0.5706], ["N", 0.6604, 0.1618, 0.5724], ["N", 0.8309, 0.5046, 0.5725], ["N", 0.9983, 0.8316, 0.5719], ["N", 0.9973, 0.3345, 0.5735], ["Ga", 0.1648, 0.666, 0.5316], ["Ga", 0.334, 0.9998, 0.5314], ["Ga", 0.1698, 0.1687, 0.5305], ["Ga", 0.333, 0.5005, 0.5305], ["Ga", 0.499, 0.8339, 0.5308], ["Ga", 0.4995, 0.3337, 0.5306], ["Ga", 0.6669, 0.6659, 0.53], ["Ga", 0.8327, 0.0009, 0.5296], ["Ga", 0.6646, 0.1648, 0.5313], ["Ga", 0.8338, 0.5011, 0.5314], ["Ga", 0.0, 0.8309, 0.5305], ["Ga", 0.9998, 0.3344, 0.5318], ["N", 0.0, 0.5, 0.5177], ["N", 0.1667, 0.8333, 0.5177], ["N", 0.0, 0.0, 0.5177], ["N", 0.1667, 0.3333, 0.5177], ["N", 0.3333, 0.6667, 0.5177], ["N", 0.3333, 0.1667, 0.5177], ["N", 0.5, 0.5, 0.5177], ["N", 0.6667, 0.8333, 0.5177], ["N", 0.5, 0.0, 0.5177], ["N", 0.6667, 0.3333, 0.5177], ["N", 0.8333, 0.6667, 0.5177], ["N", 0.8333, 0.1667, 0.5177], ["Ga", 0.0, 0.5, 0.4769], ["Ga", 0.1667, 0.8333, 0.4769], ["Ga", 0.0, 0.0, 0.4769], ["Ga", 0.1667, 0.3333, 0.4769], ["Ga", 0.3333, 0.6667, 0.4769], ["Ga", 0.3333, 0.1667, 0.4769], ["Ga", 0.5, 0.5, 0.4769], ["Ga", 0.6667, 0.8333, 0.4769], ["Ga", 0.5, 0.0, 0.4769], ["Ga", 0.6667, 0.3333, 0.4769], ["Ga", 0.8333, 0.6667, 0.4769], ["Ga", 0.8333, 0.1667, 0.4769], ["N", 0.1667, 0.6667, 0.4635], ["N", 0.3333, 1.0, 0.4635], ["N", 0.1667, 0.1667, 0.4635], ["N", 0.3333, 0.5, 0.4635], ["N", 0.5, 0.8333, 0.4635], ["N", 0.5, 0.3333, 0.4635], ["N", 0.6667, 0.6667, 0.4635], ["N", 0.8333, 1.0, 0.4635], ["N", 0.6667, 0.1667, 0.4635], ["N", 0.8333, 0.5, 0.4635], ["N", 0.0, 0.8333, 0.4635], ["N", 1.0, 0.3333, 0.4635], ["Ga", 0.1667, 0.6667, 0.4227], ["Ga", 0.3333, 1.0, 0.4227], ["Ga", 0.1667, 0.1667, 0.4227], ["Ga", 0.3333, 0.5, 0.4227], ["Ga", 0.5, 0.8333, 0.4227], ["Ga", 0.5, 0.3333, 0.4227], ["Ga", 0.6667, 0.6667, 0.4227], ["Ga", 0.8333, 1.0, 0.4227], ["Ga", 0.6667, 0.1667, 0.4227], ["Ga", 0.8333, 0.5, 0.4227], ["Ga", 0.0, 0.8333, 0.4227], ["Ga", 1.0, 0.3333, 0.4227], ["N", 0.0, 0.5, 0.4094], ["N", 0.1667, 0.8333, 0.4094], ["N", 0.0, 0.0, 0.4094], ["N", 0.1667, 0.3333, 0.4094], ["N", 0.3333, 0.6667, 0.4094], ["N", 0.3333, 0.1667, 0.4094], ["N", 0.5, 0.5, 0.4094], ["N", 0.6667, 0.8333, 0.4094], ["N", 0.5, 0.0, 0.4094], ["N", 0.6667, 0.3333, 0.4094], ["N", 0.8333, 0.6667, 0.4094], ["N", 0.8333, 0.1667, 0.4094], ["Ga", 0.0, 0.5, 0.3685], ["Ga", 0.1667, 0.8333, 0.3685], ["Ga", 0.0, 0.0, 0.3685], ["Ga", 0.1667, 0.3333, 0.3685], ["Ga", 0.3333, 0.6667, 0.3685], ["Ga", 0.3333, 0.1667, 0.3685], ["Ga", 0.5, 0.5, 0.3685], ["Ga", 0.6667, 0.8333, 0.3685], ["Ga", 0.5, 0.0, 0.3685], ["Ga", 0.6667, 0.3333, 0.3685], ["Ga", 0.8333, 0.6667, 0.3685], ["Ga", 0.8333, 0.1667, 0.3685], ["N", 0.1667, 0.6667, 0.3552], ["N", 0.3333, 1.0, 0.3552], ["N", 0.1667, 0.1667, 0.3552], ["N", 0.3333, 0.5, 0.3552], ["N", 0.5, 0.8333, 0.3552], ["N", 0.5, 0.3333, 0.3552], ["N", 0.6667, 0.6667, 0.3552], ["N", 0.8333, 1.0, 0.3552], ["N", 0.6667, 0.1667, 0.3552], ["N", 0.8333, 0.5, 0.3552], ["N", 0.0, 0.8333, 0.3552], ["N", 1.0, 0.3333, 0.3552], ["H", 0.3333, 1.0, 0.3339], ["H", 0.1667, 0.1667, 0.3339], ["H", 0.3333, 0.5, 0.3339], ["H", 0.5, 0.8333, 0.3339], ["H", 0.6667, 0.6667, 0.3339], ["H", 0.6667, 0.1667, 0.3339], ["H", 0.8333, 0.5, 0.3339], ["H", 0.0, 0.8333, 0.3339], ["H", 1.0, 0.3333, 0.3339], ["Ga", 0.0034, 0.4981, 0.0008], ["Ga", 0.1668, 0.8313, 0.9994], ["Ga", 0.0024, 0.9974, 0.0034], ["Ga", 0.1661, 0.3277, 0.0002], ["Ga", 0.3318, 0.6647, 0.0007], ["Ga", 0.3302, 0.1619, 0.0007], ["Ga", 0.5048, 0.4998, 0.0008], ["Ga", 0.6656, 0.8234, 0.999], ["Ga", 0.5007, 1.0, 0.9985], ["Ga", 0.6622, 0.3243, 0.0011], ["Ga", 0.8331, 0.6598, 0.0006], ["Ga", 0.8317, 0.161, 0.9992], ["N", 0.1667, 0.6656, 0.014], ["N", 0.3326, 0.9965, 0.0133], ["N", 0.1661, 0.1642, 0.0157], ["N", 0.3341, 0.4979, 0.0121], ["N", 0.5006, 0.8314, 0.0119], ["N", 0.4975, 0.3297, 0.0134], ["N", 0.6697, 0.6629, 0.0148], ["N", 0.8314, 0.9939, 0.0132], ["N", 0.6669, 0.1615, 0.0136], ["N", 0.8322, 0.4907, 0.0132], ["N", 0.0001, 0.8286, 0.0132], ["N", 0.9992, 0.3292, 0.0125], ["Ga", 0.1668, 0.667, 0.0545], ["Ga", 0.3333, 0.9994, 0.0539], ["Ga", 0.1671, 0.1668, 0.0553], ["Ga", 0.3335, 0.4997, 0.0539], ["Ga", 0.5006, 0.8338, 0.0535], ["Ga", 0.4995, 0.3329, 0.0543], ["Ga", 0.6674, 0.6668, 0.0547], ["Ga", 0.8325, 0.9991, 0.0541], ["Ga", 0.6667, 0.1656, 0.0541], ["Ga", 0.8332, 0.4986, 0.0542], ["Ga", 0.0003, 0.8324, 0.0543], ["Ga", 0.9996, 0.3324, 0.0538], ["N", 0.0, 0.5, 0.0675], ["N", 0.1667, 0.8333, 0.0675], ["N", 0.0, 0.0, 0.0675], ["N", 0.1667, 0.3333, 0.0675], ["N", 0.3333, 0.6667, 0.0675], ["N", 0.3333, 0.1667, 0.0675], ["N", 0.5, 0.5, 0.0675], ["N", 0.6667, 0.8333, 0.0675], ["N", 0.5, 0.0, 0.0675], ["N", 0.6667, 0.3333, 0.0675], ["N", 0.8333, 0.6667, 0.0675], ["N", 0.8333, 0.1667, 0.0675], ["Ga", 0.0, 0.5, 0.1083], ["Ga", 0.1667, 0.8333, 0.1083], ["Ga", 0.0, 0.0, 0.1083], ["Ga", 0.1667, 0.3333, 0.1083], ["Ga", 0.3333, 0.6667, 0.1083], ["Ga", 0.3333, 0.1667, 0.1083], ["Ga", 0.5, 0.5, 0.1083], ["Ga", 0.6667, 0.8333, 0.1083], ["Ga", 0.5, 0.0, 0.1083], ["Ga", 0.6667, 0.3333, 0.1083], ["Ga", 0.8333, 0.6667, 0.1083], ["Ga", 0.8333, 0.1667, 0.1083], ["N", 0.1667, 0.6667, 0.1217], ["N", 0.3333, 1.0, 0.1217], ["N", 0.1667, 0.1667, 0.1217], ["N", 0.3333, 0.5, 0.1217], ["N", 0.5, 0.8333, 0.1217], ["N", 0.5, 0.3333, 0.1217], ["N", 0.6667, 0.6667, 0.1217], ["N", 0.8333, 1.0, 0.1217], ["N", 0.6667, 0.1667, 0.1217], ["N", 0.8333, 0.5, 0.1217], ["N", 0.0, 0.8333, 0.1217], ["N", 1.0, 0.3333, 0.1217], ["Ga", 0.1667, 0.6667, 0.1625], ["Ga", 0.3333, 1.0, 0.1625], ["Ga", 0.1667, 0.1667, 0.1625], ["Ga", 0.3333, 0.5, 0.1625], ["Ga", 0.5, 0.8333, 0.1625], ["Ga", 0.5, 0.3333, 0.1625], ["Ga", 0.6667, 0.6667, 0.1625], ["Ga", 0.8333, 1.0, 0.1625], ["Ga", 0.6667, 0.1667, 0.1625], ["Ga", 0.8333, 0.5, 0.1625], ["Ga", 0.0, 0.8333, 0.1625], ["Ga", 1.0, 0.3333, 0.1625], ["N", 0.0, 0.5, 0.1759], ["N", 0.1667, 0.8333, 0.1759], ["N", 0.0, 0.0, 0.1759], ["N", 0.1667, 0.3333, 0.1759], ["N", 0.3333, 0.6667, 0.1759], ["N", 0.3333, 0.1667, 0.1759], ["N", 0.5, 0.5, 0.1759], ["N", 0.6667, 0.8333, 0.1759], ["N", 0.5, 0.0, 0.1759], ["N", 0.6667, 0.3333, 0.1759], ["N", 0.8333, 0.6667, 0.1759], ["N", 0.8333, 0.1667, 0.1759], ["Ga", 0.0, 0.5, 0.2167], ["Ga", 0.1667, 0.8333, 0.2167], ["Ga", 0.0, 0.0, 0.2167], ["Ga", 0.1667, 0.3333, 0.2167], ["Ga", 0.3333, 0.6667, 0.2167], ["Ga", 0.3333, 0.1667, 0.2167], ["Ga", 0.5, 0.5, 0.2167], ["Ga", 0.6667, 0.8333, 0.2167], ["Ga", 0.5, 0.0, 0.2167], ["Ga", 0.6667, 0.3333, 0.2167], ["Ga", 0.8333, 0.6667, 0.2167], ["Ga", 0.8333, 0.1667, 0.2167], ["N", 0.1667, 0.6667, 0.23], ["N", 0.3333, 1.0, 0.23], ["N", 0.1667, 0.1667, 0.23], ["N", 0.3333, 0.5, 0.23], ["N", 0.5, 0.8333, 0.23], ["N", 0.5, 0.3333, 0.23], ["N", 0.6667, 0.6667, 0.23], ["N", 0.8333, 1.0, 0.23], ["N", 0.6667, 0.1667, 0.23], ["N", 0.8333, 0.5, 0.23], ["N", 0.0, 0.8333, 0.23], ["N", 1.0, 0.3333, 0.23], ["H", 0.3333, 1.0, 0.2513], ["H", 0.1667, 0.1667, 0.2513], ["H", 0.3333, 0.5, 0.2513], ["H", 0.5, 0.8333, 0.2513], ["H", 0.6667, 0.6667, 0.2513], ["H", 0.6667, 0.1667, 0.2513], ["H", 0.8333, 0.5, 0.2513], ["H", 0.0, 0.8333, 0.2513], ["H", 1.0, 0.3333, 0.2513], ["O", 0.2191, 0.1183, 0.8208], ["O", 0.9922, 0.7375, 0.7304], ["O", 0.8486, 0.63, 0.9636], ["O", 0.8156, 0.1267, 0.9614], ["B", 0.9006, 0.9325, 0.7267], ["B", 0.2138, 0.6073, 0.8952], ["B", 0.3764, 0.3746, 0.891], ["B", 0.1083, 0.0623, 0.6868], ["O", 0.4426, 0.3611, 0.9128], ["N", 0.3939, 0.1816, 0.6241], ["N", 0.4481, 0.9441, 0.7014], ["B", 0.0353, 0.6686, 0.8199], ["Hf", 0.6731, 0.9892, 0.6458], ["O", 0.8028, 0.4123, 0.737], ["O", 0.5482, 0.1838, 0.9194], ["Hf", 0.6115, 0.6538, 0.8486], ["B", 0.4766, 0.8363, 0.6908], ["B", 0.677, 0.3257, 0.7233], ["O", 0.3171, 0.9679, 0.8523], ["N", 0.1696, 0.6333, 0.9201], ["O", 0.5579, 0.5323, 0.9632], ["N", 0.0216, 0.1606, 0.8675], ["N", 0.4367, 0.7624, 0.6643], ["N", 0.694, 0.5088, 0.85], ["O", 0.0478, 0.5205, 0.9615], ["B", 0.7606, 0.7837, 0.6351], ["O", 0.1655, 0.8127, 0.9605], ["N", 0.4872, 0.0211, 0.9595], ["N", 0.209, 0.7334, 0.7167], ["O", 0.799, 0.1344, 0.6225], ["B", 0.1623, 0.2771, 0.8658], ["O", 0.749, 0.6455, 0.7662], ["O", 0.2364, 0.9358, 0.7306], ["N", 0.3922, 0.7118, 0.7867], ["O", 0.5338, 0.2609, 0.8645], ["O", 0.7197, 0.7562, 0.813], ["Hf", 0.3108, 0.0112, 0.6497], ["N", 0.7662, 0.8221, 0.716], ["N", 0.6089, 0.4019, 0.714], ["Hf", 0.1487, 0.0624, 0.7483], ["N", 0.479, 0.9442, 0.6289], ["O", 0.4053, 0.8741, 0.7505], ["B", 0.769, 0.7699, 0.6876], ["O", 0.0058, 0.7831, 0.8206], ["N", 0.4569, 0.5429, 0.8214], ["O", 0.1853, 0.3254, 0.6222], ["O", 0.7775, 0.6517, 0.6857], ["B", 0.9413, 0.1157, 0.8417], ["O", 0.0232, 0.805, 0.9107], ["O", 0.111, 0.0366, 0.8939], ["N", 0.6302, 0.0832, 0.816], ["O", 0.4069, 0.0498, 0.7926], ["O", 0.9868, 0.349, 0.6574], ["B", 0.5217, 0.2999, 0.6327], ["O", 0.2568, 0.5898, 0.8729], ["Hf", 0.7866, 0.5798, 0.7286], ["O", 0.3201, 0.2531, 0.7314], ["B", 0.3638, 0.6088, 0.672], ["O", 0.6179, 0.2883, 0.9625], ["N", 0.5881, 0.7979, 0.7552], ["N", 0.2263, 0.327, 0.8388], ["O", 0.5363, 0.7766, 0.7065], ["O", 0.1604, 0.2835, 0.9627], ["B", 0.6326, 0.8043, 0.7274], ["O", 0.3176, 0.6806, 0.6216], ["Hf", 0.427, 0.321, 0.6927], ["O", 0.4636, 0.8875, 0.9011], ["B", 0.6372, 0.6635, 0.9484], ["B", 0.6809, 0.0511, 0.8394], ["B", 0.1764, 0.592, 0.9488], ["O", 0.6243, 0.1836, 0.7198], ["B", 0.5644, 0.3931, 0.8597], ["O", 0.2353, 0.3233, 0.8905], ["O", 0.6983, 0.8438, 0.6198], ["O", 0.8081, 0.4846, 0.9148], ["B", 0.1298, 0.9323, 0.9046], ["Hf", 0.2248, 0.9459, 0.8158], ["N", 0.5416, 0.4066, 0.6534], ["B", 0.4784, 0.4904, 0.645], ["Hf", 0.842, 0.9839, 0.945], ["N", 0.6843, 0.7999, 0.9602], ["O", 0.1052, 0.9264, 0.7792], ["O", 0.0291, 0.0318, 0.9627], ["O", 0.013, 0.1325, 0.8173], ["Hf", 0.6253, 0.4339, 0.9314], ["O", 0.9171, 0.951, 0.756], ["O", 0.7614, 0.8339, 0.6633], ["N", 0.4564, 0.437, 0.8652], ["B", 0.583, 0.0758, 0.7015], ["B", 0.5517, 0.1583, 0.9472], ["O", 0.8901, 0.4864, 0.6731], ["O", 0.5753, 0.7854, 0.8715], ["B", 0.2022, 0.633, 0.7008], ["B", 0.9457, 0.4417, 0.6524], ["B", 0.1652, 0.1635, 0.9613], ["O", 0.6755, 0.0734, 0.6822], ["N", 0.9293, 0.5381, 0.8291], ["B", 0.4024, 0.7938, 0.6366], ["O", 0.2798, 0.15, 0.9635], ["B", 0.5207, 0.0701, 0.8038], ["B", 0.3725, 0.4321, 0.8397], ["O", 0.9385, 0.4952, 0.6261], ["O", 0.2084, 0.2373, 0.772], ["Hf", 0.8911, 0.8124, 0.7878], ["N", 0.1772, 0.7189, 0.8097], ["Hf", 0.4523, 0.0725, 0.8815], ["N", 0.3956, 0.5004, 0.6672], ["N", 0.8129, 0.698, 0.6261], ["B", 0.8126, 0.5175, 0.8398], ["O", 0.5978, 0.0126, 0.8649], ["O", 0.6554, 0.3408, 0.622], ["O", 0.4218, 0.4577, 0.7612], ["O", 0.1351, 0.98, 0.6707], ["B", 0.159, 0.1971, 0.822], ["B", 0.3205, 0.3245, 0.7558], ["Hf", 0.9687, 0.6358, 0.9335], ["O", 0.1813, 0.2092, 0.6811], ["B", 0.1286, 0.7961, 0.7257], ["B", 0.5462, 0.8833, 0.8799], ["O", 0.4948, 0.5473, 0.6199], ["B", 0.347, 0.8849, 0.7254], ["O", 0.3071, 0.6652, 0.9609], ["O", 0.6678, 0.6356, 0.9226], ["Hf", 0.7676, 0.5245, 0.649], ["B", 0.2791, 0.7053, 0.7989], ["Hf", 0.5365, 0.6285, 0.7831], ["N", 0.0261, 0.0212, 0.7123], ["Hf", 0.1667, 0.357, 0.6603], ["B", 0.4614, 0.802, 0.7625], ["O", 0.2709, 0.9655, 0.9088], ["O", 0.1838, 0.87, 0.6232], ["O", 0.7995, 0.0451, 0.8421], ["O", 0.4141, 0.1529, 0.6811], ["N", 0.2255, 0.5488, 0.6851], ["B", 0.9997, 0.0603, 0.8896], ["O", 0.8809, 0.9972, 0.9048], ["Hf", 0.3332, 0.8636, 0.9369]]}, "structure_after_r2scan": {"lattice_angstrom": [[9.567, 5.524, 0.0], [-9.567, 5.524, 0.0], [0.0, 0.0, 47.943]], "sites_fractional": [["Ga", 0.9938, 0.5031, 0.5879], ["Ga", 0.1693, 0.8381, 0.5869], ["Ga", 0.0029, 0.0025, 0.5784], ["Ga", 0.169, 0.3363, 0.5858], ["Ga", 0.3304, 0.6679, 0.5846], ["Ga", 0.3422, 0.169, 0.5865], ["Ga", 0.4977, 0.5058, 0.5831], ["Ga", 0.6664, 0.833, 0.5816], ["Ga", 0.4948, 0.9957, 0.5885], ["Ga", 0.666, 0.3351, 0.5833], ["Ga", 0.8286, 0.6729, 0.587], ["Ga", 0.8311, 0.1682, 0.5856], ["N", 0.1601, 0.6667, 0.5728], ["N", 0.3359, 0.001, 0.5716], ["N", 0.1721, 0.1689, 0.5723], ["N", 0.329, 0.5023, 0.5707], ["N", 0.5, 0.8347, 0.5715], ["N", 0.5007, 0.3395, 0.571], ["N", 0.667, 0.6687, 0.57], ["N", 0.836, 0.0044, 0.5708], ["N", 0.6619, 0.1645, 0.5726], ["N", 0.8319, 0.5064, 0.5725], ["N", 0.999, 0.833, 0.5721], ["N", 0.9988, 0.337, 0.5738], ["Ga", 0.165, 0.6664, 0.532], ["Ga", 0.3343, 0.0001, 0.5316], ["Ga", 0.1699, 0.169, 0.5309], ["Ga", 0.3327, 0.5008, 0.5308], ["Ga", 0.499, 0.834, 0.5311], ["Ga", 0.4999, 0.334, 0.5309], ["Ga", 0.6672, 0.6662, 0.5303], ["Ga", 0.8328, 0.0011, 0.53], ["Ga", 0.6646, 0.1651, 0.5317], ["Ga", 0.8338, 0.5014, 0.5317], ["Ga", 0.0001, 0.8311, 0.5309], ["Ga", 0.0001, 0.3348, 0.5321], ["N", 0.0, 0.5, 0.5177], ["N", 0.1667, 0.8333, 0.5177], ["N", 0.0, 0.0, 0.5177], ["N", 0.1667, 0.3333, 0.5177], ["N", 0.3333, 0.6667, 0.5177], ["N", 0.3333, 0.1667, 0.5177], ["N", 0.5, 0.5, 0.5177], ["N", 0.6667, 0.8333, 0.5177], ["N", 0.5, 0.0, 0.5177], ["N", 0.6667, 0.3333, 0.5177], ["N", 0.8333, 0.6667, 0.5177], ["N", 0.8333, 0.1667, 0.5177], ["Ga", 0.0, 0.5, 0.4769], ["Ga", 0.1667, 0.8333, 0.4769], ["Ga", 0.0, 0.0, 0.4769], ["Ga", 0.1667, 0.3333, 0.4769], ["Ga", 0.3333, 0.6667, 0.4769], ["Ga", 0.3333, 0.1667, 0.4769], ["Ga", 0.5, 0.5, 0.4769], ["Ga", 0.6667, 0.8333, 0.4769], ["Ga", 0.5, 0.0, 0.4769], ["Ga", 0.6667, 0.3333, 0.4769], ["Ga", 0.8333, 0.6667, 0.4769], ["Ga", 0.8333, 0.1667, 0.4769], ["N", 0.1667, 0.6667, 0.4635], ["N", 0.3333, 1.0, 0.4635], ["N", 0.1667, 0.1667, 0.4635], ["N", 0.3333, 0.5, 0.4635], ["N", 0.5, 0.8333, 0.4635], ["N", 0.5, 0.3333, 0.4635], ["N", 0.6667, 0.6667, 0.4635], ["N", 0.8333, 1.0, 0.4635], ["N", 0.6667, 0.1667, 0.4635], ["N", 0.8333, 0.5, 0.4635], ["N", 0.0, 0.8333, 0.4635], ["N", 1.0, 0.3333, 0.4635], ["Ga", 0.1667, 0.6667, 0.4227], ["Ga", 0.3333, 1.0, 0.4227], ["Ga", 0.1667, 0.1667, 0.4227], ["Ga", 0.3333, 0.5, 0.4227], ["Ga", 0.5, 0.8333, 0.4227], ["Ga", 0.5, 0.3333, 0.4227], ["Ga", 0.6667, 0.6667, 0.4227], ["Ga", 0.8333, 1.0, 0.4227], ["Ga", 0.6667, 0.1667, 0.4227], ["Ga", 0.8333, 0.5, 0.4227], ["Ga", 0.0, 0.8333, 0.4227], ["Ga", 1.0, 0.3333, 0.4227], ["N", 0.0, 0.5, 0.4094], ["N", 0.1667, 0.8333, 0.4094], ["N", 0.0, 0.0, 0.4094], ["N", 0.1667, 0.3333, 0.4094], ["N", 0.3333, 0.6667, 0.4094], ["N", 0.3333, 0.1667, 0.4094], ["N", 0.5, 0.5, 0.4094], ["N", 0.6667, 0.8333, 0.4094], ["N", 0.5, 0.0, 0.4094], ["N", 0.6667, 0.3333, 0.4094], ["N", 0.8333, 0.6667, 0.4094], ["N", 0.8333, 0.1667, 0.4094], ["Ga", 0.0, 0.5, 0.3685], ["Ga", 0.1667, 0.8333, 0.3685], ["Ga", 0.0, 0.0, 0.3685], ["Ga", 0.1667, 0.3333, 0.3685], ["Ga", 0.3333, 0.6667, 0.3685], ["Ga", 0.3333, 0.1667, 0.3685], ["Ga", 0.5, 0.5, 0.3685], ["Ga", 0.6667, 0.8333, 0.3685], ["Ga", 0.5, 0.0, 0.3685], ["Ga", 0.6667, 0.3333, 0.3685], ["Ga", 0.8333, 0.6667, 0.3685], ["Ga", 0.8333, 0.1667, 0.3685], ["N", 0.1667, 0.6667, 0.3552], ["N", 0.3333, 1.0, 0.3552], ["N", 0.1667, 0.1667, 0.3552], ["N", 0.3333, 0.5, 0.3552], ["N", 0.5, 0.8333, 0.3552], ["N", 0.5, 0.3333, 0.3552], ["N", 0.6667, 0.6667, 0.3552], ["N", 0.8333, 1.0, 0.3552], ["N", 0.6667, 0.1667, 0.3552], ["N", 0.8333, 0.5, 0.3552], ["N", 0.0, 0.8333, 0.3552], ["N", 1.0, 0.3333, 0.3552], ["H", 0.3333, 1.0, 0.3339], ["H", 0.1667, 0.1667, 0.3339], ["H", 0.3333, 0.5, 0.3339], ["H", 0.5, 0.8333, 0.3339], ["H", 0.6667, 0.6667, 0.3339], ["H", 0.6667, 0.1667, 0.3339], ["H", 0.8333, 0.5, 0.3339], ["H", 0.0, 0.8333, 0.3339], ["H", 1.0, 0.3333, 0.3339], ["Ga", 0.0053, 0.5006, 0.0002], ["Ga", 0.1687, 0.8333, 0.9991], ["Ga", 0.0025, 0.9988, 0.0031], ["Ga", 0.1671, 0.3293, 0.0001], ["Ga", 0.333, 0.6668, 0.0005], ["Ga", 0.3308, 0.1632, 0.0005], ["Ga", 0.506, 0.5025, 0.0003], ["Ga", 0.6666, 0.8259, 0.9991], ["Ga", 0.5025, 0.003, 0.9988], ["Ga", 0.6643, 0.3267, 0.0012], ["Ga", 0.8338, 0.6605, 0.9999], ["Ga", 0.8328, 0.1639, 0.9995], ["N", 0.1679, 0.6674, 0.0141], ["N", 0.3335, 0.9985, 0.0135], ["N", 0.1668, 0.1654, 0.0157], ["N", 0.3352, 0.4996, 0.0121], ["N", 0.5015, 0.8333, 0.0122], ["N", 0.4987, 0.3319, 0.0131], ["N", 0.6714, 0.6647, 0.0147], ["N", 0.8327, 0.9962, 0.0134], ["N", 0.6685, 0.1642, 0.014], ["N", 0.8344, 0.4929, 0.0132], ["N", 0.0008, 0.8298, 0.0128], ["N", 0.0011, 0.3319, 0.0126], ["Ga", 0.1668, 0.6672, 0.0543], ["Ga", 0.3333, 0.9996, 0.0539], ["Ga", 0.1671, 0.1669, 0.0552], ["Ga", 0.3336, 0.4999, 0.0537], ["Ga", 0.5006, 0.834, 0.0534], ["Ga", 0.4994, 0.3331, 0.054], ["Ga", 0.6677, 0.667, 0.0545], ["Ga", 0.8326, 0.9993, 0.054], ["Ga", 0.6668, 0.1659, 0.0542], ["Ga", 0.8335, 0.4989, 0.054], ["Ga", 0.0003, 0.8324, 0.054], ["Ga", 0.9999, 0.3329, 0.0537], ["N", 0.0, 0.5, 0.0675], ["N", 0.1667, 0.8333, 0.0675], ["N", 0.0, 0.0, 0.0675], ["N", 0.1667, 0.3333, 0.0675], ["N", 0.3333, 0.6667, 0.0675], ["N", 0.3333, 0.1667, 0.0675], ["N", 0.5, 0.5, 0.0675], ["N", 0.6667, 0.8333, 0.0675], ["N", 0.5, 0.0, 0.0675], ["N", 0.6667, 0.3333, 0.0675], ["N", 0.8333, 0.6667, 0.0675], ["N", 0.8333, 0.1667, 0.0675], ["Ga", 0.0, 0.5, 0.1083], ["Ga", 0.1667, 0.8333, 0.1083], ["Ga", 0.0, 0.0, 0.1083], ["Ga", 0.1667, 0.3333, 0.1083], ["Ga", 0.3333, 0.6667, 0.1083], ["Ga", 0.3333, 0.1667, 0.1083], ["Ga", 0.5, 0.5, 0.1083], ["Ga", 0.6667, 0.8333, 0.1083], ["Ga", 0.5, 0.0, 0.1083], ["Ga", 0.6667, 0.3333, 0.1083], ["Ga", 0.8333, 0.6667, 0.1083], ["Ga", 0.8333, 0.1667, 0.1083], ["N", 0.1667, 0.6667, 0.1217], ["N", 0.3333, 1.0, 0.1217], ["N", 0.1667, 0.1667, 0.1217], ["N", 0.3333, 0.5, 0.1217], ["N", 0.5, 0.8333, 0.1217], ["N", 0.5, 0.3333, 0.1217], ["N", 0.6667, 0.6667, 0.1217], ["N", 0.8333, 1.0, 0.1217], ["N", 0.6667, 0.1667, 0.1217], ["N", 0.8333, 0.5, 0.1217], ["N", 0.0, 0.8333, 0.1217], ["N", 1.0, 0.3333, 0.1217], ["Ga", 0.1667, 0.6667, 0.1625], ["Ga", 0.3333, 1.0, 0.1625], ["Ga", 0.1667, 0.1667, 0.1625], ["Ga", 0.3333, 0.5, 0.1625], ["Ga", 0.5, 0.8333, 0.1625], ["Ga", 0.5, 0.3333, 0.1625], ["Ga", 0.6667, 0.6667, 0.1625], ["Ga", 0.8333, 1.0, 0.1625], ["Ga", 0.6667, 0.1667, 0.1625], ["Ga", 0.8333, 0.5, 0.1625], ["Ga", 0.0, 0.8333, 0.1625], ["Ga", 1.0, 0.3333, 0.1625], ["N", 0.0, 0.5, 0.1759], ["N", 0.1667, 0.8333, 0.1759], ["N", 0.0, 0.0, 0.1759], ["N", 0.1667, 0.3333, 0.1759], ["N", 0.3333, 0.6667, 0.1759], ["N", 0.3333, 0.1667, 0.1759], ["N", 0.5, 0.5, 0.1759], ["N", 0.6667, 0.8333, 0.1759], ["N", 0.5, 0.0, 0.1759], ["N", 0.6667, 0.3333, 0.1759], ["N", 0.8333, 0.6667, 0.1759], ["N", 0.8333, 0.1667, 0.1759], ["Ga", 0.0, 0.5, 0.2167], ["Ga", 0.1667, 0.8333, 0.2167], ["Ga", 0.0, 0.0, 0.2167], ["Ga", 0.1667, 0.3333, 0.2167], ["Ga", 0.3333, 0.6667, 0.2167], ["Ga", 0.3333, 0.1667, 0.2167], ["Ga", 0.5, 0.5, 0.2167], ["Ga", 0.6667, 0.8333, 0.2167], ["Ga", 0.5, 0.0, 0.2167], ["Ga", 0.6667, 0.3333, 0.2167], ["Ga", 0.8333, 0.6667, 0.2167], ["Ga", 0.8333, 0.1667, 0.2167], ["N", 0.1667, 0.6667, 0.23], ["N", 0.3333, 1.0, 0.23], ["N", 0.1667, 0.1667, 0.23], ["N", 0.3333, 0.5, 0.23], ["N", 0.5, 0.8333, 0.23], ["N", 0.5, 0.3333, 0.23], ["N", 0.6667, 0.6667, 0.23], ["N", 0.8333, 1.0, 0.23], ["N", 0.6667, 0.1667, 0.23], ["N", 0.8333, 0.5, 0.23], ["N", 0.0, 0.8333, 0.23], ["N", 1.0, 0.3333, 0.23], ["H", 0.3333, 1.0, 0.2513], ["H", 0.1667, 0.1667, 0.2513], ["H", 0.3333, 0.5, 0.2513], ["H", 0.5, 0.8333, 0.2513], ["H", 0.6667, 0.6667, 0.2513], ["H", 0.6667, 0.1667, 0.2513], ["H", 0.8333, 0.5, 0.2513], ["H", 0.0, 0.8333, 0.2513], ["H", 1.0, 0.3333, 0.2513], ["O", 0.2287, 0.1332, 0.8199], ["O", 0.0025, 0.7509, 0.7301], ["O", 0.8457, 0.6256, 0.9629], ["O", 0.8194, 0.1353, 0.9617], ["B", 0.9127, 0.9457, 0.7276], ["B", 0.2173, 0.6169, 0.8949], ["B", 0.3976, 0.3883, 0.8915], ["B", 0.1173, 0.0754, 0.6877], ["O", 0.4628, 0.3676, 0.9129], ["N", 0.3996, 0.1886, 0.624], ["N", 0.4586, 0.9562, 0.7028], ["B", 0.0553, 0.6846, 0.8221], ["Hf", 0.676, 0.9951, 0.6466], ["O", 0.8116, 0.4266, 0.7377], ["O", 0.5646, 0.1878, 0.9196], ["Hf", 0.6305, 0.6672, 0.8492], ["B", 0.4839, 0.8479, 0.6916], ["B", 0.6899, 0.3401, 0.7228], ["O", 0.3219, 0.9873, 0.8542], ["N", 0.1748, 0.6411, 0.9202], ["O", 0.5596, 0.5392, 0.963], ["N", 0.0423, 0.1804, 0.87], ["N", 0.4351, 0.7726, 0.6652], ["N", 0.7152, 0.5254, 0.8517], ["O", 0.0516, 0.5263, 0.9614], ["B", 0.7631, 0.7909, 0.6355], ["O", 0.1707, 0.8171, 0.9605], ["N", 0.4944, 0.0273, 0.96], ["N", 0.2177, 0.7442, 0.7174], ["O", 0.8026, 0.1374, 0.6227], ["B", 0.1833, 0.2963, 0.8674], ["O", 0.7637, 0.6589, 0.7671], ["O", 0.2469, 0.9482, 0.7311], ["N", 0.4107, 0.728, 0.7885], ["O", 0.5568, 0.2742, 0.8646], ["O", 0.7357, 0.773, 0.814], ["Hf", 0.3163, 0.0206, 0.6505], ["N", 0.7783, 0.8391, 0.7162], ["N", 0.6279, 0.4187, 0.7113], ["Hf", 0.1619, 0.0767, 0.7492], ["N", 0.4841, 0.9512, 0.6286], ["O", 0.4103, 0.8819, 0.752], ["B", 0.781, 0.7866, 0.688], ["O", 0.0194, 0.7953, 0.8209], ["N", 0.4764, 0.5537, 0.8219], ["O", 0.1913, 0.3283, 0.6227], ["O", 0.7909, 0.6691, 0.6859], ["B", 0.9567, 0.134, 0.845], ["O", 0.0361, 0.8203, 0.9108], ["O", 0.1288, 0.0598, 0.8983], ["N", 0.6561, 0.0974, 0.8166], ["O", 0.4258, 0.0603, 0.7954], ["O", 0.9982, 0.3617, 0.6556], ["B", 0.5256, 0.3093, 0.6328], ["O", 0.259, 0.6035, 0.8721], ["Hf", 0.7993, 0.5942, 0.7291], ["O", 0.3416, 0.2647, 0.7322], ["B", 0.3666, 0.6196, 0.6728], ["O", 0.6277, 0.2951, 0.9627], ["N", 0.5973, 0.8097, 0.7551], ["N", 0.244, 0.3419, 0.8401], ["O", 0.5495, 0.7905, 0.7058], ["O", 0.1616, 0.2854, 0.9628], ["B", 0.6432, 0.8184, 0.7274], ["O", 0.3179, 0.6885, 0.622], ["Hf", 0.44, 0.3345, 0.6931], ["O", 0.4697, 0.8907, 0.9019], ["B", 0.6391, 0.6706, 0.9483], ["B", 0.6956, 0.0611, 0.8409], ["B", 0.181, 0.5985, 0.9487], ["O", 0.6341, 0.1976, 0.7203], ["B", 0.5861, 0.407, 0.8605], ["O", 0.2584, 0.3465, 0.8919], ["O", 0.6986, 0.848, 0.62], ["O", 0.8217, 0.4989, 0.9137], ["B", 0.1445, 0.9501, 0.9065], ["Hf", 0.2394, 0.9629, 0.8167], ["N", 0.544, 0.4177, 0.6526], ["B", 0.4815, 0.5018, 0.6446], ["Hf", 0.8417, 0.9914, 0.9447], ["N", 0.6862, 0.8068, 0.9603], ["O", 0.12, 0.9405, 0.7796], ["O", 0.0266, 0.0341, 0.9629], ["O", 0.0244, 0.1513, 0.8201], ["Hf", 0.6438, 0.4487, 0.9322], ["O", 0.9303, 0.9629, 0.7568], ["O", 0.7693, 0.8469, 0.6633], ["N", 0.4751, 0.4463, 0.8655], ["B", 0.5904, 0.0897, 0.7019], ["B", 0.5628, 0.1641, 0.9476], ["O", 0.8966, 0.4916, 0.6732], ["O", 0.5845, 0.7921, 0.8722], ["B", 0.2056, 0.6392, 0.7022], ["B", 0.9532, 0.4522, 0.6519], ["B", 0.1646, 0.1645, 0.9612], ["O", 0.6793, 0.0902, 0.6813], ["N", 0.9547, 0.5558, 0.8328], ["B", 0.4042, 0.8024, 0.6372], ["O", 0.2776, 0.1487, 0.9636], ["B", 0.5414, 0.0807, 0.8058], ["B", 0.3911, 0.4443, 0.8404], ["O", 0.9448, 0.5084, 0.626], ["O", 0.2203, 0.2553, 0.7711], ["Hf", 0.9045, 0.8255, 0.7888], ["N", 0.1969, 0.737, 0.8119], ["Hf", 0.4668, 0.0867, 0.8819], ["N", 0.4031, 0.515, 0.6672], ["N", 0.8133, 0.7028, 0.6266], ["B", 0.8365, 0.5347, 0.8428], ["O", 0.599, 0.0144, 0.8648], ["O", 0.6603, 0.3503, 0.6223], ["O", 0.4386, 0.4724, 0.7611], ["O", 0.1424, 0.9927, 0.6709], ["B", 0.1708, 0.2135, 0.8236], ["B", 0.3369, 0.339, 0.7558], ["Hf", 0.9797, 0.6486, 0.9331], ["O", 0.1903, 0.2215, 0.6818], ["B", 0.1397, 0.8092, 0.726], ["B", 0.5508, 0.887, 0.8803], ["O", 0.493, 0.5552, 0.6191], ["B", 0.3574, 0.8966, 0.7266], ["O", 0.3112, 0.6696, 0.9612], ["O", 0.6738, 0.6454, 0.9227], ["Hf", 0.7714, 0.5332, 0.6507], ["B", 0.2981, 0.7207, 0.8013], ["Hf", 0.5512, 0.6417, 0.7837], ["N", 0.0374, 0.0351, 0.7131], ["Hf", 0.1757, 0.3678, 0.6608], ["B", 0.4726, 0.8138, 0.7634], ["O", 0.2836, 0.9784, 0.9102], ["O", 0.1884, 0.8835, 0.6232], ["O", 0.815, 0.0617, 0.8473], ["O", 0.4262, 0.1674, 0.6803], ["N", 0.2305, 0.5557, 0.6866], ["B", 0.0176, 0.0813, 0.8921], ["O", 0.8934, 0.0115, 0.9055], ["Hf", 0.3425, 0.8717, 0.9367]]}, "definitions": "The barrier for holes is the channel's valence edge less the insulator's, and that for electrons is the insulator's conduction edge less the channel's. By our own rule, the glass's valence edge passes over one filled level for every 20 anions, which in oxides usually puts it 0.2 to 0.7 eV under the highest, and with nitrogen can put it further. Its conduction edge passes over up to as many empty levels that are spread over fewer than ten atoms.", "run_times": ["r²SCAN and HSE06 on the channel's crystal (4 atoms): 11 s on 16 vCPUs (Intel Xeon).", "melt, quench and vibrations of the glass with PET-MAD, 6 runs (122 atoms): 2,668 to 2,915 s each on 4 vCPUs (AMD EPYC).", "r²SCAN relaxation of the glass in the DFT code, 6 runs (122 atoms): 206 to 900 s each on 16 vCPUs (AMD EPYC).", "levels of the glass in the DFT code, once with HSE06 and twice with dielectric-dependent PBE0, 6 runs (122 atoms): 377 to 585 s each on 16 vCPUs (AMD EPYC, Intel Xeon).", "melt and quench of the insulator on the channel with PET-MAD, 10 runs (305 atoms): 1,310 to 2,922 s each on 16 vCPUs (AMD EPYC).", "r²SCAN relaxation of the stack in the DFT code, 10 runs (395 atoms): 509 to 1,805 s each on 16 vCPUs (Intel Xeon)."]}